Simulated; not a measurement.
{"formula": "CuSbS2", "space_group": "Cc", "property": "spin–orbit splittings at the band edges", "method": {"name": "r²SCAN with spin–orbit coupling", "program": "dft", "known_error": "In our tests on 11 semiconductors with no atom heavier than tellurium, r²SCAN's split-off energies were typically 5% under the measured ones (in Carrier and Wei, arXiv:cond-mat/0403409), while its gaps are usually too narrow, and its spin splittings have had only one test against measurement (Sakano et al., arXiv:1205.3005)."}, "notes": ["The bands, and so the gap, were made self-consistent with spin–orbit coupling, with no atom moved.", "Coordinates of k are in the reciprocal axes of the conventional cell.", "The remaining notes are on the crystal's structure and ground state.", "r²SCAN puts Cu's and Ag's filled d levels too high, so such a compound's gap is typically 0.6 to 1.1 eV too narrow, and can close."], "caution": "Some of these results are doubtful; see the notes after them.", "structure": {"cell": {"a": 11.746, "b": 4.793, "c": 12.557, "beta": 102.54}, "sites": [["Cu", "4a", 0, 0.0225, 0], ["Cu", "4a", 0.0268, 0.4784, 0.2788], ["Sb", "4a", 0.2572, 0.4473, 0.6308], ["Sb", "4a", 0.2526, 0.0689, 0.8665], ["S", "4a", 0.0998, 0.2408, 0.1577], ["S", "4a", 0.1338, 0.2724, 0.4452], ["S", "4a", 0.3715, 0.2105, 0.0506], ["S", "4a", 0.4065, 0.2588, 0.3399]], "relaxed_in": "r²SCAN", "starting_structure": "a guess, made by putting other elements into another crystal's structure, and relaxing or resizing it with learned potentials"}, "values": {"r²SCAN_gap_without_the_coupling_eV": 0.98, "r²SCAN_gap_with_the_coupling_eV": 0.95, "valence_top_at": "near k = (0, 0.18, 0)", "conduction_bottom_at": "near k = (1, 0.07, 0)", "valence_spin_splitting_meV": 11, "conduction_spin_splitting_meV": 43, "conduction_spin_splitting_coefficient_α_eV_Å": 0.26}, "measured": ["Measured on CuSbS2 (Pnma): band gap 1.5 eV.", "Measured on CuSbS2 (Pnma): band gap 1.5 eV (approximate).", "Measured on CuSbS2 (Pnma): optical gap 1.5 eV (surface oxidised to antimony oxide, optical measurements)."], "ground_state": {"method": "r²SCAN", "program": "dft", "energy_above_hull_meV_per_atom": 35, "magnetic_order": "none"}, "notes_on_the_results": {"notes": ["r²SCAN's gap with the coupling, 0.95 eV, is well under HSE06's with spin–orbit coupling, 1.58, which can make the spin splittings many times too large.", "Without the coupling, neither edge is a threefold level that lies clear of the other bands, so no split-off energy is given.", "Spins at the valence edge: the band's two branches lie 11 meV apart, with their spins along [2 0 −1]. The edge is a valley away from the k-points at which time reversal makes them meet, so it has no linear coefficient. Of such points the band comes nearest to the edge at the zone-boundary point k = (1, 0, 0), 102 meV lower, near which its branches part by 2αk, with α of 0.12 eV Å roughly along [1 0 3], 0.06 along [0 1 0], and next to nothing at right angles to both.", "Spins at the conduction edge: the band's two branches lie 43 meV apart. The edge lies 0.091 Å⁻¹ from the zone-boundary point k = (1, 0, 0), where time reversal makes them meet, and 17 meV lower than the band there. Near that point they part by 2αk, with a linear coefficient α of 0.26 eV Å along [0 1 0], 0.14 along [1 0 −2], and next to nothing at right angles to both. The spins circle round the point at right angles to k, in Rashba's pattern. Their component along any one axis makes up at most 76% of their squared length, with each direction of k weighted by its splitting squared. Rashba's pattern makes up 92% of the spins' squared length, with the same weights.", "The remaining notes are on the crystal's structure and ground state.", "Another structure of this formula, a measured one (COD 9009503) in space group Pnma, lies 28 meV per atom below the crystal."]}, "run_times": {"this_property": ["r²SCAN+SOC single point with band energies (16 atoms, 48 k-points, with a search for the band edges over many further k-points): 2.4 min on 16 vCPUs (Intel Xeon)."]}}